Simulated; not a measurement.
{"formula": "MgAl2TeS6", "space_group": "C2/c", "property": "spin–orbit splittings at the band edges", "method": {"name": "r²SCAN with spin–orbit coupling", "program": "dft", "known_error": "In our tests on 11 semiconductors with no atom heavier than tellurium, r²SCAN's split-off energies were typically 5% under the measured ones (in Carrier and Wei, arXiv:cond-mat/0403409), while its gaps are usually too narrow, and its spin splittings have had only one test against measurement (Sakano et al., arXiv:1205.3005)."}, "notes": ["The bands, and so the gap, were made self-consistent with spin–orbit coupling, with no atom moved.", "The crystal has an inversion, which with time reversal keeps every level twofold, so no band's spins are split.", "Coordinates of k are in the reciprocal axes of the conventional cell.", "The remaining notes are on the crystal's structure and ground state.", "The gap in r²SCAN is typically 20 to 30% too narrow, by our tests."], "structure": {"cell": {"a": 12.347, "b": 10.736, "c": 6.716, "beta": 103.91}, "sites": [["Mg", "4e", 0, 0.097, 0.25], ["Al", "8f", 0.1971, 0.4074, 0.248], ["Te", "4e", 0, 0.7339, 0.25], ["S", "8f", 0.1082, 0.0951, 0.6358], ["S", "8f", 0.1354, 0.2234, 0.112], ["S", "8f", 0.1393, 0.4331, 0.5367]], "relaxed_in": "r²SCAN", "starting_structure": "a calculated one from the Alexandria database"}, "values": {"r²SCAN_gap_without_the_coupling_eV": 1.79, "r²SCAN_gap_with_the_coupling_eV": 1.74, "valence_top_at": "near k = (0.99, 0, −0.35)", "conduction_bottom_at": "near k = (0.47, 0, 0.39)", "valence_spin_splitting_meV": 0, "valence_spin_splitting_coefficient_α_eV_Å": 0, "conduction_spin_splitting_meV": 0, "conduction_spin_splitting_coefficient_α_eV_Å": 0}, "ground_state": {"method": "r²SCAN", "program": "dft", "energy_above_hull_meV_per_atom": 74, "magnetic_order": "none"}, "notes_on_the_results": {"notes": ["Without the coupling, neither edge is a threefold level that lies clear of the other bands, so no split-off energy is given."]}, "run_times": {"this_property": ["r²SCAN+SOC single point with band energies (20 atoms, 30 k-points, with a search for the band edges over many further k-points): 34 s on 16 vCPUs (AMD EPYC)."]}}